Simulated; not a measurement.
{"formula": "EuPt2", "space_group": "Fd-3m", "property": "surface energy and work function", "of": {"face": "(1 1 1)", "terminations": ["Pt, with Eu at 0.56 Å beneath it as cut", "Eu, with 3 Pt at 1.68 Å beneath it as cut"]}, "method": {"name": "r²SCAN on a slab", "program": "dft", "known_error": "In our r²SCAN tests on four faces of Fe and Ni, work functions were 0.25 to 1.0 eV too low, and Fe's mean surface energy matched measurement; other magnets' are untested."}, "notes": ["The slab was started in the crystal's magnetic order, and no other was tried at the face.", "The surface stress is rough: in our test on one face of a metal, it went from 0.8 to 1.9 N/m with the mesh and the thickness.", "The moments are sizes, for each element's outermost atoms, however deep those lie. Each is within a sphere whose radius is about 0.4 of its atom's shortest bond, so a change in that bond at the face changes the value by that alone.", "The cut breaks 34.7 Eu–Pt (3.21 Å), 11.6 Eu–Eu (3.35 Å) and 11.6 Pt–Pt (2.74 Å) bonds per nm², for the two new faces together.", "The slab's two sides differ, so its energy and stress are their means, and any pair of numbers is in the order of the terminations.", "The slab is bare and stoichiometric. A learned potential (PET-OMat) chose its cut and starting positions, from which r²SCAN relaxed it, with its middle held. A reconstruction may have been missed, and no other thickness was tried.", "The values leave out spin–orbit coupling.", "The remaining notes are on the crystal's structure and ground state.", "r²SCAN puts Eu's filled 4f levels too high, which narrows the gap of a compound of divalent Eu or closes it, and its volume can be 5% too small.", "r²SCAN can choose the wrong magnetic order in a metal."], "caution": "The crystal's structure or ground state is in some doubt; see the notes after the results.", "values": {"mean_surface_energy_J_per_m2": 1.43, "work_function_eV": [3.6, 2.0], "mean_tensile_surface_stress_averaged_over_directions_N_per_m": 2.5, "outer_atoms_move_out_from_slab_middle_A": [{"Pt": -0.11}, {"Eu": -0.14}], "moment_within_spheres_of_topmost_atoms_μB": [{"Eu": 6.84}, {"Eu": 6.92}], "their_moment_within_spheres_in_the_crystal_μB": [{"Eu": 6.82}, {"Eu": 6.82}]}, "structure": {"origin_choice": 2, "cell": {"a": 7.744}, "sites": [["Eu", "8a", 0.125, 0.125, 0.125], ["Pt", "16d", 0.5, 0.5, 0.5]], "relaxed_in": "r²SCAN", "starting_structure": "a measured one from the Crystallography Open Database", "slab": {"atoms": 18, "thickness_A": 13.4, "surface_cell": {"a": 5.48, "b": 5.48, "gamma": 120.0}}}, "ground_state": {"method": "r²SCAN", "program": "dft", "energy_above_hull_meV_per_atom": 0, "magnetic_order": "ferromagnetic"}, "notes_on_the_results": {"notes": ["Another cut of this face gives 1.39 J/m².", "The remaining notes are on the crystal's structure and ground state.", "Spin–orbit coupling takes the ground state's density of states at the Fermi level from 1.00 to 1.24 per eV per atom. So large a change may come from a sharp peak, and is then unreliable."]}, "run_times": {"this_property": ["The learned potential PET-OMat, first guess at the structure, which DFT may not use (6 atoms): 11 s on 4 vCPUs (Intel Xeon).", "The learned potential PET-OMat, screening and relaxations of candidate slabs, 3 runs (at most 96 atoms): from 26 s (1 face) to 90 s (7 faces) on 16 vCPUs, summing to 2.7 min.", "r²SCAN relaxation in a fixed cell, 7 runs (spin-polarised, cell with vacuum): from 58 s (18 atoms, 49 k-points, 4 steps) to 2.7 min (36 atoms, 28 k-points, 5 steps) on 16 vCPUs (AMD EPYC), summing to 11 min.", "r²SCAN single point, 10 runs (spin-polarised): from 55 s (12 atoms, 833 k-points) to 3.0 min (36 atoms, 60 k-points, cell with vacuum) on 16 vCPUs, summing to 18 min.", "r²SCAN single point, 3 runs (6 atoms, spin-polarised): from 1.9 min (1,500 k-points) to 3.5 min (1,680 k-points) on 4 vCPUs (AMD EPYC), summing to 7.5 min.", "Together these used 9.0 vCPU-hours.", "These runs were for 7 cuts of its faces together."]}}